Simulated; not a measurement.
{"formula": "Rb6AmO6", "space_group": "R-3", "property": "relaxed structure and formation energy", "method": {"name": "r²SCAN", "program": "dft", "known_error": "On compounds of Pa to Cm in our tests, with or without rVV10, it missed over 50 measured formation enthalpies by 0.07 to 0.08 eV per atom and 147 volumes by 2.2% on average."}, "notes": ["DFT took every step of the relaxation. No distortion of lower symmetry was looked for, except any that an order of spins or orbitals brings, so the crystal may be unstable against one.", "The values with spin–orbit coupling rest on a further run, with no atom moved and the spins started along c. All the others leave it out. With Pa to Cm we haven't tested the coupling's effect on the formation energy against measurement, and it can differ much between functionals and between programs.", "The hull is built from a list of measured and predicted phases of these elements, in the same method. Most of those were relaxed by a learned potential and then loosely by DFT, which in a few left the potential's cell as it was.", "In our tests the cohesive energies of Th to Cm missed by up to 1 eV per atom.", "The density takes Am's mass number as 243.", "The formation energy is relative to bcc Rb, distorted double hcp Am (antiferromagnetic in r²SCAN, unlike the real metal) and O₂ molecules.", "Our list of phases has no other structure of this formula, so none was compared.", "Nearly all the compounds of Am from which the hull is built are copies of like elements' compounds, so a missing competing phase is likelier than usual.", "A partly filled 5f shell has several states in r²SCAN, and a calculation can end in one that is up to 0.1 eV per atom above the lowest, with another gap and another ranking of the magnetic orders. In our tests against measurement, r²SCAN bound trivalent americium too weakly, by about 0.8 eV for each Am atom, and tetravalent by 0.4. So it can make americium divalent where it really isn't.", "The moments on americium are the spins alone, without the orbital moment, which opposes the spin and is usually as large or larger. The real moments on americium, and their order, may be quite different, or they may vanish.", "Americium has no stable isotope, so this crystal is radioactive.", "r²SCAN can choose the wrong magnetic order, or give one to a crystal that really has none."], "caution": "Some of these results are doubtful; see the notes after them.", "structure": {"cell": {"a": 10.466, "c": 8.835}, "sites": [["Rb", "18f", 0.0473, 0.2549, 0.6661], ["Am", "3a", 0, 0, 0], ["O", "18f", 0.0343, 0.1791, 0.1379]], "relaxed_in": "r²SCAN", "before_relaxation": {"source": "a guess, made by putting other elements into another crystal's structure, with its cell estimated from like compounds, by learned potentials and a fit to DFT's volumes", "space_group": "R-3", "cell": {"a": 10.115, "c": 9.386}, "sites": [["Rb", "18f", 0.0471, 0.2471, 0.6747], ["Am", "3a", 0, 0, 0], ["O", "18f", 0.0387, 0.1843, 0.129]]}}, "values": {"formation_energy_eV_per_atom": -1.726, "energy_above_hull_meV_per_atom": 0, "cohesive_energy_eV_per_atom": 3.56, "band_gap_eV": 0.49, "gap_is_direct": false, "least_direct_gap_eV": 0.51, "density_g_per_cm3": 5.06, "volume_Å3_per_atom": 21.49, "magnetic_order": "ferromagnetic", "kind_of_order_is_decided_in_this_method": false, "net_moment_μB_per_formula_unit": 3.0, "formation_energy_with_spin_orbit_eV_per_atom": -1.789, "band_gap_with_spin_orbit_eV": 0.53, "dimensions_of_bonding": 3, "is_polar": false, "nearest_neighbours_Å": {"Am–O": 2.11, "Rb–O": 2.73}, "neighbours": {"Rb": "5 O (4 at 2.73 to 2.82 and 1 at 3.23 Å)", "Am": "6 O at 2.11 Å [AmO₆ octahedron]", "O": "1 Am at 2.11 Å and 5 Rb (4 at 2.73 to 2.82 and 1 at 3.23 Å)"}, "shortest_distances_of_other_pairs_Å": {"Rb–Rb": 3.56, "Rb–Am": 3.83}, "lowest_mixture_of_other_formulas": [{"formula": "Rb4AmO5", "space_group": "P-1", "share_of_atoms": 0.769, "formation_energy_eV_per_atom": -1.897, "structure_is_by_analogy": true}, {"formula": "Rb2O", "space_group": "Fm-3m", "share_of_atoms": 0.231, "formation_energy_eV_per_atom": -1.059, "structure_is_from": "the Materials Project"}], "energy_above_that_mixture_meV_per_atom": -22}, "notes_on_the_results": {"notes": ["The relaxed crystal is itself among the listed phases, one built by analogy with a form of Li₆UO₆.", "The magnetic order is undecided, since the lowest states are too close to rank with confidence.", "A distortion to a lower symmetry strains the crystal by up to 0.3% and shifts atoms by up to 0.03 Å, which is averaged out in the structure that is given. Before that averaging, Am has 6 O (2 at 2.09 and 4 at 2.12 Å).", "The band gap is indirect, from the zone-boundary point k = (0.5, 0.5, 0) to Γ. Both edges of the gap belong to the majority spin. The least direct gap within one spin lies at the zone-boundary point k = (0.5, 0, 0.5). r²SCAN puts the filled 5f levels of americium too high and the empty ones too low, so the real gap may be much wider than r²SCAN's, as it was by 1.5 to 2 eV in our tests of three dioxides. Here k is in the reciprocal axes of the conventional cell.", "Spin–orbit coupling changes the gap by at most a third, and on average narrows the direct gaps by under a third of the least one, so the bands are taken not to be inverted by it."]}, "run_times": {"relaxation_and_ground_state": ["r²SCAN single point, 4 runs (13 atoms, spin-polarised): from 41 s (54 k-points, light settings) to 60 s (100 k-points, light settings) on 4 vCPUs (Intel Xeon), summing to 3.4 min.", "r²SCAN single point, 31 runs (spin-polarised): from 11 s (26 atoms, 50 k-points, light settings) to 7.7 min (26 atoms, 64 k-points, light settings) on 16 vCPUs, summing to 40 min.", "r²SCAN relaxation, 5 runs (spin-polarised): from 36 s (13 atoms, 162 k-points, 2 steps) to 3.6 min (13 atoms, 96 k-points, 12 steps) on 16 vCPUs (Intel Xeon), summing to 9.8 min.", "r²SCAN single point with band energies, 3 runs (13 atoms, spin-polarised): from 21 s (48 k-points, bands at 19 k-points) to 85 s (180 k-points, bands at 245 k-points) on 16 vCPUs (Intel Xeon), summing to 3.0 min.", "r²SCAN+SOC single point with band energies, 2 runs (13 atoms, 48 k-points): 1.7 min (bands at 19 k-points) and 7.3 min (with a search for the band edges over many further k-points) on 16 vCPUs (Intel Xeon).", "Together these used 17 vCPU-hours."]}}